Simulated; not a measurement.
{"film": "amorphous InGaZnO₄", "defect": "one added H", "method": "Plane-wave PAW DFT in VASP 6.6.1, with the potentials In_d, Ga_d_GW, Zn, O and H, at 450 eV, in a periodic amorphous cell of about 72 metal atoms, made self-consistent at the one k-point (¼, ¼, ¼). Each run begins with a rough one in PBEsol, which in a charged cell gives a BRMIX warning, as it starts from neutral atoms. Every run is a single point at a structure that r²SCAN relaxed in our DFT code, in a cell that a learned potential had quenched. A defect's structure is a minimum from a search about one site. It needn't be the lowest there, nor its charge the stable one. The cell has one defect for about 100 O, and a uniform background cancels any charge. Its O are matched to the perfect film's by the least movement, which also names any vacant site, and a distance from the defect is from the nearest of that site and its H. r²SCAN and LAK are meta-GGAs, and HSE06 is a screened hybrid. A quadrupole coupling, as NMR sees it, is C_Q = eQV_zz/h, where V_zz is the largest principal value in size of the electric field gradient at the nucleus, with the atoms at rest and no spin. η is that tensor's asymmetry, from 0 to 1, and near 1 the sign of C_Q means little. Q is 2.85783 for ²H, −25.58 for ¹⁷O, 772 for ¹¹⁵In, 107 for ⁷¹Ga and 122 for ⁶⁷Zn, in mb (Pyykkö, Mol. Phys. 116, 1328, 2018), the last good to 8%. The cores are frozen, so their polarisation is left out. The atoms described are any H, any hydroxyl's O, the nearest metal to any H on metal and, where electrons are trapped, the nearby metal or pair of metals whose spheres gain most s electrons in r²SCAN. Beside an H, those must also match the metals that hold the electrons in our DFT code. If that leaves no O or no metal, the most changed one is added, which is that within 4 Å whose 1s level the defect moves most, up or down. In, Ga and Zn count as bonded to O within 2.65, 2.35 and 2.5 Å, and to H within 2.45, 2.2 and 2.25, and H to O within 1.3.", "film's_making": "The film is modelled by 8 cubic, periodic and stoichiometric cells of 168 atoms, with no surface and no hydrogen of their own. A learned potential cooled each from a melt, at 10 K/ps from 1,900 to 700 K, at no pressure. r²SCAN relaxed the cells to zero pressure, though a cube keeps a shear stress of about 1 GPa, and aged them: it put a vacancy (neutral, and +2) or a proton at each O, or a hydride beside each metal atom, relaxed, undid that and relaxed again, and kept any form that was over 0.04 eV lower with no O–O or metal–metal bond. A wider search can still find lower ones. A sputtered or ALD film isn't made so, and its structure may differ.", "known_errors": "Against PySCF's r²SCAN with all electrons in 11 small molecules, the gradients at In, Ga and Zn were on average 10 to 12% too small with the usual potentials, and 2 to 4% with semicore ones, which free the next s and p shells. With either they were about 4% too small at O, and 3% too large at H. In four cells of amorphous InGaZnO₄, semicore potentials raised In's by 10%, Ga's by 9% and Zn's by 4%. No value here is corrected for that. In five defects' cells with the usual potentials, a cutoff of 600 eV or four k-points moved an element's in r²SCAN by under 1% on average. No larger cell was tried, and no second code has repeated a film.", "lab_check": "Against seven measured couplings of Zn, Ga and O in crystalline oxides and hydroxides, r²SCAN's median miss was 20%, which misses our bar of 15%, LAK's 20% and HSE06's 18%. r²SCAN's were 20 to 26% too small at three Ga, 43% at the one Zn, and up to 17% too large at three O. With semicore potentials, which we tried afterwards, its median miss was 18%. We found none at In or H, or in a film.", "series": "Quadrupole couplings: added H atoms in amorphous InGaZnO₄", "cell": {"name": "cell 7, site 105", "atoms_with_no_defect": "In24 Ga24 Zn24 O96", "side_Å": 12.85, "film's_density_g/cm³": 5.84}, "charge": "+1", "hydrogen_is": "a hydroxyl", "atoms_within_4_Å_of_the_defect_or_described_below,_by_their_numbers_in_this_cell,_xyz_in_Å": "H 168: 0.00 0.00 0.00; O 98: 0.94 -0.06 -0.28; O 120: -1.29 -0.22 1.11; Zn 55: 0.92 -1.68 1.03; Zn 52: 0.81 1.23 -1.90; O 101: -0.90 0.37 -2.27; Zn 53: -0.31 0.68 2.60; In 18: 2.21 1.22 1.09; O 113: -0.41 -2.71 -0.53; O 165: 1.47 -0.30 2.38; In 20: -2.78 0.95 0.17; In 21: -1.09 -1.69 -2.19; O 164: 0.35 2.36 1.81; O 105: -1.73 2.57 -0.56; O 73: 2.11 2.39 -0.63; Ga 31: -2.30 -1.73 1.61; Ga 35: 2.81 -1.22 -1.47; O 114: -0.42 -2.70 2.11; O 86: 2.44 -2.51 0.08; O 145: 1.50 -2.16 -2.50; O 157: 2.55 0.38 -2.62; O 81: 3.72 0.11 -0.38; O 130: -3.73 -1.04 0.52; Ga 28: -2.43 1.15 -2.92; In 5: -0.71 3.87 0.68", "nuclei": [{"nucleus": "²H of atom 168", "is": "a hydroxyl's H", "neighbours_(and_how_many_O_each_metal_has)": "nearest O at 0.988 and 1.72 Å; its O has Zn at 2.07 Å (5 O), Zn at 2.09 Å (5 O), In at 2.26 Å (7 O)", "C_Q_MHz": {"r²SCAN": 0.223, "LAK": 0.221, "HSE06": 0.224}, "η": {"r²SCAN": 0.04, "LAK": 0.04, "HSE06": 0.03}}, {"nucleus": "¹⁷O of atom 98", "is": "a hydroxyl's O", "neighbours_(and_how_many_O_each_metal_has)": "Zn at 2.07 Å (5 O), Zn at 2.09 Å (5 O), In at 2.26 Å (7 O); H at 0.988 Å", "from_the_defect_Å": 0.99, "in_the_perfect_film": "Zn at 1.95 Å (6 O), Ga at 1.95 Å (6 O), Zn at 2.00 Å (5 O), In at 2.17 Å (7 O)", "moved_from_there_Å": 0.37, "in_the_perfect_film_in_r²SCAN": {"C_Q_MHz": 1.78, "η": 0.67}, "C_Q_MHz": {"r²SCAN": -5.1, "LAK": -5.42, "HSE06": -5.11}, "η": {"r²SCAN": 0.35, "LAK": 0.3, "HSE06": 0.35}}, {"nucleus": "⁶⁷Zn of atom 55", "is": "the most changed metal within 4 Å", "neighbours": "O at 1.97, 1.99, 2.01, 2.09 and 2.30 Å; nearest metal Ga at 2.95 Å", "from_the_defect_Å": 2.18, "in_the_perfect_film": "O at 1.95, 2.06, 2.11, 2.12, 2.22 and 2.27 Å; nearest metal Zn at 2.96 Å", "moved_from_there_Å": 0.37, "in_the_perfect_film_in_r²SCAN": {"C_Q_MHz": -18.8, "η": 0.51}, "C_Q_MHz": {"r²SCAN": 20.3, "LAK": 20.7, "HSE06": 20.5}, "η": {"r²SCAN": 0.36, "LAK": 0.36, "HSE06": 0.38}}], "other_atoms_within_4_Å": {"columns": "the atom (and its neighbours), its distance from the defect in Å, C_Q in MHz in the perfect film in r²SCAN, the same here in r²SCAN, LAK and HSE06, and η here in r²SCAN", "rows": ["O 120 (InGaZn, was InGaZn2) 1.72 3.18 2.95 2.79 3.08 0.56", "Zn 52 (5 O) 2.40 24.7 20.6 21.2 20.7 0.46", "O 101 (InGaZn) 2.48 3.89 4.73 4.38 4.95 0.29", "Zn 53 (5 O, was 4 O) 2.71 17.4 -13.1 -13.4 -13.4 0.74", "In 18 (7 O) 2.75 269 -228 -228 -238 0.77", "O 113 (In2GaZn) 2.79 -3.46 -3.52 -3.30 -3.66 0.83", "O 165 (In2Zn2) 2.81 -2.73 -2.42 -2.32 -2.53 0.61", "In 20 (5 O) 2.94 260 219 217 232 0.92", "In 21 (4 O, was 5 O) 2.97 44 50 -49 53 0.93", "O 164 (In3Zn) 2.99 -2.50 -2.78 -2.63 -2.91 0.83", "O 105 (In2Zn) 3.15 3.16 3.03 2.80 3.21 0.25", "O 73 (In2GaZn) 3.25 -2.95 -2.69 -2.53 -2.86 0.52", "Ga 31 (5 O) 3.29 13.4 13.8 13.9 14.2 0.49", "Ga 35 (5 O, was 6 O) 3.40 13.1 16.6 16.9 16.9 0.95", "O 114 (InGa2Zn) 3.45 -3.16 -2.80 -2.67 -2.94 0.23", "O 86 (InGa2Zn) 3.50 -3.03 -3.61 -3.50 -3.73 0.99", "O 145 (InGa2, was In2Ga2) 3.62 -2.95 -3.26 -3.14 -3.36 0.67", "O 157 (InGaZn2) 3.68 -1.14 1.20 1.12 1.26 0.85", "O 81 (In2Ga2) 3.74 3.33 -2.21 -2.12 -2.24 0.88", "O 130 (InGaZn2) 3.91 -1.31 -1.31 -1.24 -1.36 0.86", "Ga 28 (4 O) 3.97 7.2 7.5 7.5 7.9 0.74", "In 5 (5 O) 3.99 272 265 261 281 0.54"]}, "run_times": ["r²SCAN ground state, with core levels and field gradients, in VASP, 2 runs (168 to 169 atoms): 504 to 541 s each on 16 vCPUs (AMD EPYC, Intel Xeon).", "LAK ground state, with core levels and field gradients, in VASP (169 atoms): 1,116 s on 16 vCPUs (AMD EPYC).", "HSE06 ground state, with core levels and field gradients, in VASP (169 atoms): 2,037 s on 16 vCPUs (Intel Xeon)."]}